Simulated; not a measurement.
{"material": "Ba₀.₅Sr₀.₅Zr₀.₂₅Ti₀.₇₅O₃/LaAl₀.₅In₀.₅O₃ on SrTiO₃(001)", "family": "junctions of perovskite oxides", "design": {"substrate": "SrTiO3", "face": "001", "first": "Ba0.5Sr0.5Zr0.25Ti0.75O3", "second": "LaAl0.5In0.5O3"}, "junction": "Ba₀.₅Sr₀.₅Zr₀.₂₅Ti₀.₇₅O₃/LaAl₀.₅In₀.₅O₃ on SrTiO₃(001)", "structure": "perovskite", "substrate": "SrTiO₃", "face": "(001)", "method": {"program": "dft", "version": "0.2.0 for most permittivities and relaxations of superlattices", "settings": "PAW at 520 eV. Each layer is relaxed in r²SCAN as a strained bulk crystal. Its band edges are those of a dielectric-dependent hybrid, which is PBE0 with its share of exact exchange set once to the inverse of the layer's electronic permittivity in r²SCAN. r²SCAN adds the shifts from a finer k-mesh and from spin–orbit coupling. The potentials at the atoms of an r²SCAN superlattice line up the two layers, whose middles are held while the interfaces relax, and the barriers are the mean of its two interfaces'."}, "check_against_measurements": {"summary": "The barrier for holes was compared with five measured junctions (Schafranek et al., 2011; Treske et al., 2015; Baniecki et al., 2017; Kim et al., 2019; Hoffmann et al., 2026), which are too few for a verdict. Two of the five are photoemission values that their authors think 0.3 and 0.4 eV too small, and two more junctions were left out since laboratories disagree. Its mean error was 0.58 eV in a value, more than the measured values' mean size of 0.34 eV, and 0.43 eV in a change between two junctions, which beats predicting no change (0.73 eV) only through one of the five. Two barriers calculated as 1.1 eV were measured as 0.16 and 0.30 eV, and one calculated as −0.54 eV as 0.15 eV. HSE06, which hadn't been chosen beforehand, did better on the same five, with 0.37 eV in a value and 0.16 eV in a change. The barrier for electrons did worse than predicting no change, with a mean error of 1.2 eV on six junctions, whose values were derived from valence offsets and gaps, or from tunnelling fits that their authors call underestimates (Kim et al., 2017 and 2019; Cho et al., 2021). Alloys and the gaps are unchecked.", "properties": {"barrier for holes": {"bar": "missed, with too few cases, an error in a change of 0.43 eV, against a bar of 0.35 and 0.73 for predicting no change, and an error in a value of 0.58 eV, against a bar of 0.17", "least_change_taken_as_resolved": "0.75 eV"}}, "failed": {"barrier for electrons": "an error in a change of 0.83 eV, against a bar of 0.13 and 0.27 for predicting no change"}}, "warnings": "An alloy is one small ordered cell, the interfaces are undoped, and the atoms don't vibrate. Whether a layer could be grown, or would relax its strain, separate or take another structure, is untested. Each bulk layer keeps a centre of inversion, so a ferroelectric is calculated unpolarised. The superlattice's free planes can polarise. In five junctions with a titanate, barring their moves in the plane changed the r²SCAN line-up by up to 0.05 eV. Relaxed in the DFT code's r²SCAN, eleven alloys' lattice constants lay from 0.1% below to 0.8% above the interpolated ones, so an alloy's strains can be out by that much. Two B cations in equal amounts are in rock-salt order, whose gap may be far from a random alloy's. The layers share an AO plane at one interface and a BO₂ plane at the other, and the barriers are the mean of the two. Those planes leave no charge even where the cations' valences differ, so any electron gas is left out.", "definitions": "The barrier for electrons is the second layer's conduction edge less the first's, and that for holes is the first's valence edge less the second's. Of the four methods, the last is the result, and the only one that the check against measurements speaks of. The substrate only sets the lattice in the plane. Strain is positive under tension, against a lattice that in an alloy is interpolated linearly between calculated ones.", "barriers_from_the_first_layer_into_the_second_eV": {"r²SCAN": {"electrons": 2.498, "holes": 0.052}, "HSE06": {"electrons": 2.363, "holes": 0.081}, "dielectric-dependent hybrid": {"electrons": 2.493, "holes": 0.322}, "that hybrid with spin–orbit coupling": {"electrons": 2.498, "holes": 0.317}}, "calculated_alignment": "straddling (type I)", "layers": [{"material": "Ba₀.₅Sr₀.₅Zr₀.₂₅Ti₀.₇₅O₃", "is_an_ordered_model_of_an_alloy": true, "strains_along_the_cell_vectors_in_the_plane_percent": [-2.39, -2.39], "principal_strains_in_the_plane_percent": [-2.39, -2.39], "strain_along_the_growth_percent": 2.11, "mean_bonds_A": {"Zr–O": 2.066, "Ti–O": 1.966}, "mean_B_O_B_angles_degrees": {"in the plane": 170.1, "across the plane": 180.0}, "electronic_permittivity_r2scan": 5.38, "share_of_exact_exchange": 0.186, "orbitals_of_the_edges_r2scan": {"valence": {"O 2p": 0.998}, "conduction": {"Ti 3d": 0.998}}, "gap_eV": {"r²SCAN": 2.376, "HSE06": 3.46, "dielectric-dependent hybrid": 3.617, "that hybrid with spin–orbit coupling": 3.615}, "structure_before_relaxing_A": {"symbols": ["O", "O", "O", "O", "O", "O", "O", "O", "O", "O", "O", "O", "Zr", "Ti", "Ti", "Ti", "Ba", "Sr", "Ba", "Sr"], "cell": [[5.524, 0.0, 0.0], [0.0, 5.524, 0.0], [0.0, 0.0, 8.120798]], "positions": [[1.2429, 1.5191, -0.202995], [4.0049, 1.2429, 0.202995], [1.5191, 4.2811, -0.202995], [4.2811, 4.0049, 0.202995], [0.276233, 0.0, 2.030199], [2.485767, 2.762, 2.030199], [1.2429, 1.5191, 4.263394], [4.0049, 1.2429, 3.857403], [1.5191, 4.2811, 4.263394], [4.2811, 4.0049, 3.857403], [-0.276233, 0.0, 6.090598], [3.038233, 2.762, 6.090598], [0.0, 0.0, 0.0], [2.762, 2.762, 0.0], [0.0, 0.0, 4.060399], [2.762, 2.762, 4.060399], [2.762, 0.0, 2.030199], [0.0, 2.762, 2.030199], [2.762, 0.0, 6.090598], [0.0, 2.762, 6.090598]]}, "structure_after_relaxing_A": {"symbols": ["O", "O", "O", "O", "O", "O", "O", "O", "O", "O", "O", "O", "Zr", "Ti", "Ti", "Ti", "Ba", "Sr", "Ba", "Sr"], "cell": [[5.524, 0.0, 0.0], [0.0, 5.524, 0.0], [0.000115, 5.7e-05, 8.172683]], "positions": [[1.199453, 1.656165, 8.172659], [3.902694, 1.237584, 8.9e-05], [1.621421, 4.286473, 8.172594], [4.324663, 3.867893, 2.4e-05], [7.9e-05, -4.4e-05, 2.113439], [2.761987, 2.762092, 2.074735], [1.388292, 1.373723, 4.086331], [4.194285, 1.431935, 4.08629], [1.329831, 4.092122, 4.086393], [4.135823, 4.150335, 4.086352], [5.524036, 0.000101, 6.059244], [2.762129, 2.761965, 6.097948], [0.0, -0.0, -0.0], [2.762, 2.762, -0.0], [5.8e-05, 2.9e-05, 4.086341], [2.762058, 2.762029, 4.086341], [2.762031, 3.2e-05, 2.106161], [6.6e-05, 2.762004, 2.120064], [2.762085, 2.6e-05, 6.066522], [5e-05, 2.762054, 6.052619]]}}, {"material": "LaAl₀.₅In₀.₅O₃", "is_an_ordered_model_of_an_alloy": true, "strains_along_the_cell_vectors_in_the_plane_percent": [-1.37, -1.37], "principal_strains_in_the_plane_percent": [-1.37, -1.37], "strain_along_the_growth_percent": 1.73, "mean_bonds_A": {"In–O": 2.138, "Al–O": 1.914}, "mean_B_O_B_angles_degrees": {"in the plane": 153.4, "across the plane": 154.6}, "electronic_permittivity_r2scan": 4.38, "share_of_exact_exchange": 0.228, "orbitals_of_the_edges_r2scan": {"valence": {"O 2p": 0.943, "In 4d": 0.014, "La 5p": 0.026, "La 5d": 0.009}, "conduction": {"O 2s": 0.235, "O 2p": 0.133, "In 5s": 0.235, "Al 3s": 0.06, "La 5s": 0.022, "La 6s": 0.174, "La 5d": 0.028, "La 4f": 0.111}}, "gap_eV": {"r²SCAN": 4.926, "HSE06": 5.904, "dielectric-dependent hybrid": 6.431, "that hybrid with spin–orbit coupling": 6.431}, "structure_before_relaxing_A": {"symbols": ["O", "O", "O", "O", "O", "O", "O", "O", "O", "O", "O", "O", "In", "Al", "Al", "In", "La", "La", "La", "La"], "cell": [[5.524, 0.0, 0.0], [0.0, 5.524, 0.0], [0.0, 0.0, 7.987064]], "positions": [[1.2429, 1.5191, -0.199677], [4.0049, 1.2429, 0.199677], [1.5191, 4.2811, -0.199677], [4.2811, 4.0049, 0.199677], [0.2762, 0.0, 1.996766], [2.4858, 2.762, 1.996766], [1.2429, 1.5191, 4.193209], [4.0049, 1.2429, 3.793855], [1.5191, 4.2811, 4.193209], [4.2811, 4.0049, 3.793855], [-0.2762, 0.0, 5.990298], [3.0382, 2.762, 5.990298], [0.0, 0.0, 0.0], [2.762, 2.762, 0.0], [0.0, 0.0, 3.993532], [2.762, 2.762, 3.993532], [2.762, 0.0, 1.996766], [0.0, 2.762, 1.996766], [2.762, 0.0, 5.990298], [0.0, 2.762, 5.990298]]}, "structure_after_relaxing_A": {"symbols": ["O", "O", "O", "O", "O", "O", "O", "O", "O", "O", "O", "O", "In", "Al", "Al", "In", "La", "La", "La", "La"], "cell": [[5.524, 0.0, 0.0], [0.0, 5.524, 0.0], [-0.094648, 0.0, 8.05768]], "positions": [[1.175088, 1.659391, 7.706714], [3.844735, 1.246842, 0.360052], [1.584616, 4.277158, 7.697628], [4.254263, 3.864609, 0.350965], [0.417791, 0.090531, 2.131065], [2.296885, 2.852531, 1.897775], [1.035411, 1.515158, 4.388892], [3.984413, 1.102609, 3.677874], [1.444939, 4.421391, 4.379805], [4.393941, 4.008842, 3.668788], [5.011561, -0.090531, 5.926615], [3.132467, 2.671469, 6.159905], [0.0, 0.0, 0.0], [2.762, 2.762, -0.0], [-0.047324, 0.0, 4.02884], [2.714676, 2.762, 4.02884], [2.788838, -0.168551, 2.00456], [-0.074162, 2.593449, 2.02428], [2.640513, 0.168551, 6.05312], [-0.020486, 2.930551, 6.0334]]}}], "superlattice": {"thicknesses_A": {"Ba₀.₅Sr₀.₅Zr₀.₂₅Ti₀.₇₅O₃": 22.5, "LaAl₀.₅In₀.₅O₃": 26.2}, "atoms_held": [1, 3, 6, 8, 11, 14, 17, 20, 23, 26, 29, 31, 34, 36, 39, 42, 45, 48, 51, 53, 56, 59, 63, 66, 70, 73, 76, 79, 82, 85, 89, 92, 95, 98, 102, 105, 108, 111, 115, 118], "structure_before_relaxing_A": {"symbols": ["O", "O", "O", "O", "O", "O", "O", "O", "O", "O", "O", "O", "O", "O", "O", "O", "O", "O", "O", "O", "O", "O", "O", "O", "O", "O", "O", "O", "O", "O", "O", "O", "O", "Zr", "Zr", "Zr", "Ti", "Ti", "Ti", "Ti", "Ti", "Ti", "Ti", "Ti", "Ba", "Ba", "Ba", "Sr", "Sr", "Sr", "Ba", "Ba", "Sr", "Sr", "Sr", "O", "O", "O", "O", "O", "O", "O", "O", "O", "O", "O", "O", "O", "O", "O", "O", "O", "O", "O", "O", "O", "O", "O", "O", "O", "O", "O", "O", "O", "O", "O", "O", "O", "O", "O", "O", "O", "O", "O", "In", "In", "In", "Al", "Al", "Al", "Al", "Al", "Al", "Al", "In", "In", "In", "La", "La", "La", "La", "La", "La", "La", "La", "La", "La", "La", "La", "La"], "cell": [[5.524, 0.0, 0.0], [0.0, 5.524, 0.0], [-0.30729, 0.000157, 48.662338]], "positions": [[0.892048, 1.656264, 48.662314], [1.199453, 1.656165, 8.172659], [1.199568, 1.656222, 16.345342], [3.902809, 1.237641, 8.172772], [3.902924, 1.237698, 16.345455], [1.314016, 4.286573, 48.662249], [1.621421, 4.286473, 8.172594], [1.621536, 4.28653, 16.345277], [4.324778, 3.86795, 8.172707], [4.324893, 3.868007, 16.34539], [7.9e-05, 5.523956, 2.113439], [0.000194, 5.524013, 10.286122], [0.000309, 7e-05, 18.458805], [2.761987, 2.762092, 2.074735], [2.762102, 2.762149, 10.247418], [2.762217, 2.762206, 18.420101], [1.388292, 1.373723, 4.086331], [1.388407, 1.37378, 12.259014], [1.388522, 1.373837, 20.431697], [4.194285, 1.431935, 4.08629], [4.1944, 1.431992, 12.258973], [4.194515, 1.432049, 20.431656], [1.329831, 4.092122, 4.086393], [1.329946, 4.092179, 12.259076], [1.330061, 4.092236, 20.431759], [4.135823, 4.150335, 4.086352], [4.135938, 4.150392, 12.259035], [4.136053, 4.150449, 20.431718], [3.6e-05, 0.000101, 6.059244], [0.000151, 0.000158, 14.231927], [2.762129, 2.761965, 6.097948], [2.762244, 2.762022, 14.270631], [2.762359, 2.762079, 22.443314], [-0.0, -0.0, 0.0], [0.000115, 5.7e-05, 8.172683], [0.00023, 0.000114, 16.345366], [2.762115, 2.762057, 8.172683], [2.76223, 2.762114, 16.345366], [5.8e-05, 2.9e-05, 4.086341], [0.000173, 8.6e-05, 12.259024], [0.000288, 0.000143, 20.431707], [2.762058, 2.762029, 4.086341], [2.762173, 2.762086, 12.259024], [2.762288, 2.762143, 20.431707], [2.762031, 3.2e-05, 2.106161], [2.762146, 8.9e-05, 10.278844], [2.762261, 0.000146, 18.451527], [6.6e-05, 2.762004, 2.120064], [0.000181, 2.762061, 10.292747], [0.000296, 2.762118, 18.46543], [2.762085, 2.6e-05, 6.066522], [2.7622, 8.3e-05, 14.239205], [5e-05, 2.762054, 6.052619], [0.000165, 2.762111, 14.225302], [0.00028, 2.762168, 22.397985], [1.24639, 1.659548, 24.138332], [1.151742, 1.659548, 32.196012], [1.057094, 1.659548, 40.253692], [3.821389, 1.246999, 24.84935], [3.726741, 1.246999, 32.90703], [3.632093, 1.246999, 40.96471], [3.844735, 1.246842, 0.360052], [1.655918, 4.277315, 24.129246], [1.56127, 4.277315, 32.186926], [1.466622, 4.277315, 40.244606], [4.230917, 3.864766, 24.840263], [4.136269, 3.864766, 32.897943], [4.041621, 3.864766, 40.955623], [4.254263, 3.864609, 0.350965], [0.394445, 0.090688, 26.620363], [0.299797, 0.090688, 34.678043], [0.205149, 0.090688, 42.735723], [2.273539, 2.852688, 26.387073], [2.178891, 2.852688, 34.444753], [2.084243, 2.852688, 42.502433], [1.012065, 1.515315, 28.87819], [0.917417, 1.515315, 36.93587], [0.822769, 1.515315, 44.99355], [3.961067, 1.102766, 28.167172], [3.866419, 1.102766, 36.224852], [3.771771, 1.102766, 44.282532], [1.421593, 4.421548, 28.869103], [1.326945, 4.421548, 36.926783], [1.232297, 4.421548, 44.984463], [4.370595, 4.008999, 28.158086], [4.275947, 4.008999, 36.215766], [4.181299, 4.008999, 44.273446], [5.082863, 5.433626, 22.358233], [4.988215, 5.433626, 30.415913], [4.893567, 5.433626, 38.473593], [4.798919, 5.433626, 46.531273], [3.109121, 2.671626, 30.649203], [3.014473, 2.671626, 38.706883], [2.919825, 2.671626, 46.764563], [-0.023346, 0.000157, 24.489298], [-0.117994, 0.000157, 32.546978], [-0.212642, 0.000157, 40.604658], [2.738654, 2.762157, 24.489298], [2.644006, 2.762157, 32.546978], [2.549358, 2.762157, 40.604658], [2.762, 2.762, 0.0], [-0.07067, 0.000157, 28.518138], [-0.165318, 0.000157, 36.575818], [-0.259966, 0.000157, 44.633498], [2.69133, 2.762157, 28.518138], [2.596682, 2.762157, 36.575818], [2.502034, 2.762157, 44.633498], [2.765492, 5.355606, 26.493858], [2.670844, 5.355606, 34.551538], [2.576196, 5.355606, 42.609218], [-0.097508, 2.593606, 26.513578], [-0.192156, 2.593606, 34.571258], [5.237196, 2.593606, 42.628938], [2.711815, 0.168708, 22.484738], [2.617167, 0.168708, 30.542418], [2.522519, 0.168708, 38.600098], [2.427871, 0.168708, 46.657778], [-0.043832, 2.930708, 30.522698], [-0.13848, 2.930708, 38.580378], [-0.233128, 2.930708, 46.638058]]}, "structure_after_relaxing_A": {"symbols": ["O", "O", "O", "O", "O", "O", "O", "O", "O", "O", "O", "O", "O", "O", "O", "O", "O", "O", "O", "O", "O", "O", "O", "O", "O", "O", "O", "O", "O", "O", "O", "O", "O", "Zr", "Zr", "Zr", "Ti", "Ti", "Ti", "Ti", "Ti", "Ti", "Ti", "Ti", "Ba", "Ba", "Ba", "Sr", "Sr", "Sr", "Ba", "Ba", "Sr", "Sr", "Sr", "O", "O", "O", "O", "O", "O", "O", "O", "O", "O", "O", "O", "O", "O", "O", "O", "O", "O", "O", "O", "O", "O", "O", "O", "O", "O", "O", "O", "O", "O", "O", "O", "O", "O", "O", "O", "O", "O", "O", "In", "In", "In", "Al", "Al", "Al", "Al", "Al", "Al", "Al", "In", "In", "In", "La", "La", "La", "La", "La", "La", "La", "La", "La", "La", "La", "La", "La"], "cell": [[5.524, 0.0, 0.0], [0.0, 5.524, 0.0], [-0.30729, 0.000157, 48.662338]], "positions": [[1.291573, 1.357665, 48.426642], [1.199453, 1.656165, 8.172659], [1.182444, 1.663627, 16.324972], [3.902809, 1.237641, 8.172772], [3.904297, 1.251807, 16.392662], [1.080859, 4.003351, 48.419059], [1.621421, 4.286473, 8.172594], [1.615748, 4.297823, 16.330195], [4.324778, 3.86795, 8.172707], [4.308669, 3.88124, 16.400255], [0.095315, 5.499794, 2.102697], [0.000194, 5.524013, 10.286122], [0.077142, -0.011114, 18.485935], [2.651751, 2.788179, 2.063932], [2.762102, 2.762149, 10.247418], [2.641491, 2.761656, 18.429834], [1.364007, 1.393573, 4.101253], [1.388407, 1.37378, 12.259014], [1.42558, 1.335989, 20.637446], [4.17765, 1.412078, 4.022104], [4.1944, 1.431992, 12.258973], [4.195486, 1.404789, 20.341183], [1.346198, 4.117477, 4.115223], [1.329946, 4.092179, 12.259076], [1.416854, 4.141488, 20.642866], [4.153159, 4.136089, 4.038043], [4.135938, 4.150392, 12.259035], [4.163282, 4.120101, 20.350294], [-0.019134, 0.007314, 6.051425], [0.000151, 0.000158, 14.231927], [2.782932, 2.765232, 6.101528], [2.762244, 2.762022, 14.270631], [3.018703, 2.688888, 22.420571], [0.01227, 0.030568, 0.03981], [0.000115, 5.7e-05, 8.172683], [-0.003737, 0.001377, 16.345916], [2.762115, 2.762057, 8.172683], [2.737232, 2.764349, 16.38563], [0.005378, 0.036519, 4.098398], [0.000173, 8.6e-05, 12.259024], [-0.021825, 0.053732, 20.460018], [2.738675, 2.801677, 4.028235], [2.762173, 2.762086, 12.259024], [2.798699, 2.821129, 20.507566], [2.788312, 0.036208, 2.069896], [2.762146, 8.9e-05, 10.278844], [2.761411, 0.005931, 18.465624], [-0.01962, 2.800248, 2.147429], [0.000181, 2.762061, 10.292747], [-0.009869, 2.774045, 18.445259], [2.761729, 0.01219, 6.06039], [2.7622, 8.3e-05, 14.239205], [-0.008792, 2.776087, 6.057379], [0.000165, 2.762111, 14.225302], [0.02653, 2.830633, 22.445536], [1.282122, 1.608809, 24.174009], [1.151742, 1.659548, 32.196012], [1.051785, 1.658369, 40.260815], [3.825756, 1.210503, 24.720025], [3.726741, 1.246999, 32.90703], [3.624043, 1.237234, 40.975618], [4.278349, 1.61722, 0.132971], [1.716389, 4.287145, 24.151463], [1.56127, 4.277315, 32.186926], [1.468855, 4.277018, 40.250249], [4.246864, 3.819727, 24.757971], [4.136269, 3.864766, 32.897943], [4.042251, 3.854597, 40.968129], [4.002132, 4.226336, 0.04406], [0.391922, 0.068776, 26.605751], [0.299797, 0.090688, 34.678043], [0.178849, 0.069807, 42.742014], [2.307037, 2.832209, 26.370716], [2.178891, 2.852688, 34.444753], [2.089297, 2.847272, 42.509137], [1.013522, 1.511911, 28.85791], [0.917417, 1.515315, 36.93587], [0.766445, 1.550246, 44.94857], [3.963516, 1.083895, 28.135345], [3.866419, 1.102766, 36.224852], [3.72727, 1.031992, 44.345557], [1.436896, 4.41852, 28.856017], [1.326945, 4.421548, 36.926783], [1.285931, 4.460357, 44.962486], [4.391901, 3.985831, 28.131786], [4.275947, 4.008999, 36.215766], [4.224107, 3.956219, 44.368222], [5.202322, 5.496419, 22.359527], [4.991187, 5.426219, 30.404276], [4.893567, 5.433626, 38.473593], [4.933172, 5.497975, 46.577151], [3.113181, 2.665896, 30.640161], [3.014473, 2.671626, 38.706883], [2.832567, 2.711872, 46.726035], [0.010017, -0.043999, 24.48138], [-0.117994, 0.000157, 32.546978], [-0.218173, -0.005279, 40.607386], [2.719847, 2.737606, 24.46238], [2.644006, 2.762157, 32.546978], [2.549616, 2.756663, 40.606983], [2.823814, 2.786818, 0.000556], [-0.065964, -0.012263, 28.500022], [-0.165318, 0.000157, 36.575818], [-0.239045, -0.017127, 44.64775], [2.704528, 2.753278, 28.501882], [2.596682, 2.762157, 36.575818], [2.484412, 2.732062, 44.633268], [2.774749, 5.345635, 26.446568], [2.670844, 5.355606, 34.551538], [2.566456, 5.337544, 42.623037], [-0.080981, 2.572354, 26.466528], [-0.192156, 2.593606, 34.571258], [5.232579, 2.579441, 42.653963], [2.738169, 0.125057, 22.501583], [2.617997, 0.164345, 30.532193], [2.522519, 0.168708, 38.600098], [2.492951, 0.044204, 46.674559], [-0.035517, 2.927047, 30.506673], [-0.13848, 2.930708, 38.580378], [-0.278526, 2.821468, 46.688073]]}}, "run_times": ["r²SCAN relaxation of a strained layer in the DFT code, 4 runs (20 atoms): 35 to 84 s each on 16 vCPUs (AMD EPYC, Intel Xeon).", "r²SCAN bands and permittivity of a strained layer in the DFT code, 2 runs (20 atoms): 56 to 265 s each on 16 vCPUs (AMD EPYC, Intel Xeon).", "r²SCAN, HSE06, dielectric-dependent hybrid and spin–orbit levels of a strained layer in the DFT code, 2 runs (20 atoms): 103 to 245 s each on 16 vCPUs (AMD EPYC, Intel Xeon).", "r²SCAN relaxation of the superlattice (120 atoms): 340 s on 16 vCPUs (AMD EPYC)."]}